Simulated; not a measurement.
{"material": "amorphous SiO₂/largely crystalline HfO₂ with an oxide layer of 75% Th and 25% B", "family": "dipole layers between amorphous silica and largely crystalline hafnia", "design": {"dopant": "B", "codopant": "Th", "share": 75}, "added_cations_1e14_per_cm2": {"B": 1.81, "Th": 5.44}, "method": "Learned potentials made this structure. NEP89 quenched the two films, and PET-MAD relaxed them, and then, with every mass set to 25 u, melted the middle of the stack at 5000 K, held it at 3200 K for 4.5 ps, cooled it to 1400 K in 9 ps and then to 100 K, and relaxed it. r²SCAN at 500 eV (PAW, Γ point, dipole correction) then relaxed it for up to 12 steps, towards 0.12 eV/Å. Atoms tagged 0 stayed where the potentials put them, and those tagged 2 moved as one body. The undoped stacks' and crystalline oxides' values were calculated beforehand in the DFT code, with the same PAW files. A threshold shift is the vacuum step of a blank, which is the same stack with a layer of HfO₂, less this stack's.", "check_against_measurements": "This method missed its check: for six elements, differences between mean shifts were 0.32 V off, where 0.25 was allowed and predicting no change gives 0.44. That supports a large change's direction, and not its size. The other quantities are unchecked. No measured shift was compared for B. No measured shift was compared for Th.", "limits": "There is no silicon channel, gate metal or fixed charge, and the layer was put at the interface by hand. The potentials have no explicit long-range electrostatics. PET-MAD's energies favour large dipoles more than r²SCAN's do, so it probably exaggerates differences between layers. The slab's free faces can set its gap. The melt's height is fixed by an assumed volume for each oxide, which the added thickness mostly repeats.", "note": "This is one small glass. Its step scatters from glass to glass by 0.6 to 1.2 V, depending on the layer, so only the mean of many is a prediction. A state's shares are as the DFT code divides it among the atoms, and another division would give other shares.", "zero_of_the_shifts": "The blank only adds HfO₂ to HfO₂, which should shift nothing, yet its vacuum step lies 0.26 ± 0.05 V from that of the stack with no layer, for an unknown cause. So the zero of these shifts is unsure by about that much, and those from the blank were mostly more negative than the measured ones.", "threshold_shift_of_all_cells_V": {"mean": -0.376, "standard_error": 0.064, "cells": 128, "mean_from_the_stack_with_no_layer": -0.111}, "r2SCAN": {"vacuum_step_hafnia_less_silica_eV": 1.0, "slab_gap_eV": 3.169, "highest_filled_state_shares": {"O": 0.95, "Si": 0.0, "Hf": 0.05, "B": 0.0, "Th": 0.0}, "lowest_empty_state_shares": {"O": 0.69, "Si": 0.29, "Hf": 0.0, "B": 0.0, "Th": 0.02}, "threshold_shift_V": -2.862, "largest_force_left_eV_per_angstrom": 0.12, "dopants": {"B": {"effective_coordination_number": 2.94, "oxygen_bond_angstrom": 1.377, "share_of_its_oxygens_on_Si": 0.0, "share_of_its_oxygens_on_Hf": 0.67}, "Th": {"effective_coordination_number": 5.08, "oxygen_bond_angstrom": 2.286, "share_of_its_oxygens_on_Si": 0.56, "share_of_its_oxygens_on_Hf": 0.33}}, "Si_O_Si_bridges": 40, "oxygens_on_one_Si": 15, "O_O_bonds": 0}, "structure_from_the_learned_potentials": {"cell_angstrom": [10.5, 10.5, 29.0], "elements": "O O O O Si O Si O O O O O Si O O Si Si Si O Si Si O O O Si O Si O O Si O O O Si O O O O O Si Si O O Si O O O O O Si Si O O O O O O Si Si O Si O O O Si Si O O Si O O Si O Hf Hf O O O O O O O O O O O O Hf O O Hf Hf O O O Hf Hf O O Hf O Hf Hf O Hf Hf Hf Hf O O Hf O Hf O O O O O O O O O O Hf O O O O Hf Hf Hf Hf O O O O Hf O Hf O O Hf O O B O Th O O Th O B O O O O O Th O O O O Th O Th Th O", "tags": "01001111001000010100011011110001001000001110110010001011111100011010110121211222221112211222122211121112112111222212111121112122211212222221211111111111111111111111111", "positions_angstrom": [[7.958, 3.794, 7.42], [6.156, 8.626, 9.869], [5.118, 6.359, 5.12], [9.864, 5.05, 5.87], [3.078, 9.243, 9.376], [0.949, 3.245, 9.762], [4.519, 3.384, 10.069], [4.497, 9.342, 11.87], [9.252, 0.925, 7.572], [0.346, 1.408, 5.439], [7.938, 5.631, 12.751], [6.62, 9.999, 7.434], [1.799, 3.466, 8.383], [5.679, 4.941, 7.209], [5.818, 0.955, 5.261], [0.299, 8.454, 11.53], [1.825, 1.175, 6.116], [5.005, 8.03, 10.94], [1.164, 7.209, 6.327], [4.845, 2.131, 5.812], [5.746, 4.946, 5.576], [6.054, 3.699, 9.457], [8.073, 0.752, 12.583], [1.703, 10.051, 6.122], [1.876, 4.467, 13.844], [5.309, 6.502, 15.077], [9.065, 6.011, 11.705], [9.979, 4.724, 11.324], [5.318, 7.782, 7.45], [0.31, 5.913, 6.901], [3.46, 8.271, 5.775], [4.669, 1.832, 10.54], [8.858, 8.914, 8.601], [5.643, 9.071, 8.383], [3.672, 7.851, 10.013], [2.117, 8.838, 8.201], [7.311, 4.863, 5.112], [4.976, 3.59, 5.06], [1.847, 2.175, 7.404], [2.095, 8.552, 6.602], [9.502, 7.516, 9.192], [5.216, 9.173, 14.981], [10.43, 0.484, 13.857], [9.296, 1.217, 5.942], [10.082, 7.223, 12.36], [3.346, 3.654, 8.94], [4.357, 10.012, 8.701], [9.771, 6.56, 7.927], [8.591, 6.749, 10.293], [6.4, 3.652, 7.893], [5.002, 7.804, 5.85], [8.697, 2.614, 5.366], [0.365, 7.931, 9.993], [8.28, 0.032, 5.393], [7.601, 0.589, 9.73], [2.874, 0.306, 13.277], [4.372, 4.265, 11.394], [8.355, 10.452, 8.536], [9.686, 0.693, 12.458], [1.737, 8.571, 12.345], [6.719, 10.214, 5.797], [3.318, 1.574, 5.538], [5.481, 2.404, 7.322], [10.148, 2.015, 11.625], [5.473, 7.874, 15.961], [8.514, 4.124, 5.924], [2.435, 10.162, 10.537], [6.064, 8.851, 5.172], [0.43, 3.394, 11.313], [5.522, 6.895, 11.847], [1.253, 4.799, 7.634], [2.859, 9.792, 12.092], [6.308, 2.406, 22.116], [8.855, 9.177, 19.846], [7.773, 2.404, 23.509], [5.009, 7.644, 20.179], [7.344, 2.162, 18.633], [1.055, 5.906, 22.119], [1.055, 9.411, 22.116], [1.058, 2.409, 22.126], [9.031, 9.419, 21.918], [3.819, 7.66, 23.875], [7.034, 9.8, 19.056], [9.99, 9.594, 18.323], [4.419, 7.972, 17.265], [6.625, 4.152, 23.938], [3.782, 9.42, 21.92], [9.444, 5.874, 19.581], [9.938, 0.639, 20.297], [3.817, 4.158, 23.886], [5.195, 7.654, 22.41], [7.778, 5.903, 23.508], [9.254, 7.179, 15.188], [1.38, 7.659, 23.928], [9.033, 2.407, 21.927], [5.189, 0.656, 22.408], [3.776, 2.468, 19.817], [4.578, 2.747, 17.862], [2.701, 9.569, 18.715], [10.439, 0.659, 22.411], [4.875, 0.717, 20.21], [6.898, 0.631, 17.394], [4.786, 9.467, 19.235], [6.63, 7.654, 23.934], [3.904, 5.903, 19.762], [3.265, 4.141, 17.103], [7.778, 9.408, 23.505], [1.046, 0.437, 18.669], [2.075, 1.592, 19.788], [2.781, 4.186, 19.096], [2.527, 5.906, 23.505], [6.305, 9.406, 22.12], [2.526, 2.408, 23.513], [9.065, 4.158, 23.882], [5.121, 4.12, 20.271], [1.373, 0.656, 23.937], [10.094, 1.925, 18.12], [10.34, 4.1, 20.269], [2.356, 6.886, 19.188], [5.395, 1.523, 13.674], [9.064, 0.656, 23.883], [10.161, 7.637, 20.373], [7.278, 4.716, 16.869], [6.339, 4.024, 18.392], [6.622, 0.656, 23.934], [2.596, 8.695, 15.434], [3.815, 0.659, 23.882], [1.377, 4.16, 23.94], [10.442, 7.659, 22.406], [9.126, 2.578, 19.75], [2.358, 7.936, 17.53], [10.441, 4.156, 22.414], [6.294, 1.785, 15.82], [9.032, 5.909, 21.922], [9.069, 7.66, 23.875], [3.785, 5.904, 21.922], [2.526, 9.411, 23.503], [3.782, 2.411, 21.928], [5.19, 4.153, 22.413], [8.489, 10.384, 16.384], [6.306, 5.902, 22.123], [8.917, 8.357, 16.844], [1.731, 0.763, 16.739], [1.966, 5.921, 16.69], [6.065, 2.331, 14.595], [2.627, 5.884, 13.438], [3.76, 0.171, 15.411], [1.224, 3.739, 16.916], [0.513, 8.122, 16.684], [6.144, 0.78, 11.685], [6.98, 8.011, 16.476], [0.89, 5.041, 17.143], [9.112, 3.061, 14.96], [1.547, 3.583, 12.492], [4.748, 5.362, 17.93], [0.466, 5.04, 14.456], [7.929, 4.479, 19.574], [4.922, 5.265, 13.28], [10.026, 9.851, 11.533], [5.016, 10.494, 17.465], [6.327, 3.64, 14.247], [10.277, 5.506, 17.749], [0.995, 7.323, 14.608], [3.016, 3.798, 14.848], [10.228, 1.534, 15.844], [8.313, 5.055, 15.027], [8.448, 7.45, 18.629]]}, "structure_after_r2SCAN": {"cell_angstrom": [10.5, 10.5, 29.0], "elements": "O O O O Si O Si O O O O O Si O O Si Si Si O Si Si O O O Si O Si O O Si O O O Si O O O O O Si Si O O Si O O O O O Si Si O O O O O O Si Si O Si O O O Si Si O O Si O O Si O Hf Hf O O O O O O O O O O O O Hf O O Hf Hf O O O Hf Hf O O Hf O Hf Hf O Hf Hf Hf Hf O O Hf O Hf O O O O O O O O O O Hf O O O O Hf Hf Hf Hf O O O O Hf O Hf O O Hf O O B O Th O O Th O B O O O O O Th O O O O Th O Th Th O", "tags": "01001111001000010100011011110001001000001110110010001011111100011010110121211222221112211222122211121112112111222212111121112122211212222221211111111111111111111111111", "positions_angstrom": [[7.958, 3.794, 7.42], [6.153, 8.64, 9.864], [5.118, 6.359, 5.12], [9.864, 5.05, 5.87], [3.084, 9.238, 9.371], [0.925, 3.222, 9.723], [4.52, 3.349, 10.056], [4.468, 9.27, 11.845], [9.252, 0.925, 7.572], [0.346, 1.408, 5.439], [7.97, 5.644, 12.712], [6.62, 9.999, 7.434], [1.799, 3.466, 8.383], [5.679, 4.941, 7.209], [5.818, 0.955, 5.261], [0.299, 8.483, 11.482], [1.825, 1.175, 6.116], [4.994, 7.984, 10.904], [1.164, 7.209, 6.327], [4.845, 2.131, 5.812], [5.746, 4.946, 5.576], [6.054, 3.707, 9.446], [8.082, 0.71, 12.568], [1.703, 10.051, 6.122], [1.972, 4.471, 13.722], [5.491, 6.538, 14.952], [9.089, 6.03, 11.668], [10.008, 4.753, 11.262], [5.318, 7.782, 7.45], [0.31, 5.913, 6.901], [3.46, 8.271, 5.775], [4.699, 1.792, 10.477], [8.858, 8.914, 8.601], [5.643, 9.071, 8.383], [3.669, 7.825, 9.963], [2.117, 8.838, 8.201], [7.311, 4.863, 5.112], [4.976, 3.59, 5.06], [1.847, 2.175, 7.404], [2.095, 8.552, 6.602], [9.512, 7.519, 9.188], [5.374, 9.213, 14.824], [10.508, 0.456, 13.752], [9.296, 1.217, 5.942], [10.102, 7.244, 12.3], [3.349, 3.64, 8.916], [4.357, 10.012, 8.701], [9.771, 6.56, 7.927], [8.584, 6.76, 10.267], [6.4, 3.652, 7.893], [5.002, 7.804, 5.85], [8.697, 2.614, 5.366], [0.388, 7.935, 9.954], [8.28, 0.032, 5.393], [7.592, 0.609, 9.72], [2.968, 0.379, 13.198], [4.354, 4.234, 11.362], [8.394, 10.459, 8.574], [9.688, 0.694, 12.409], [1.73, 8.625, 12.302], [6.719, 10.214, 5.797], [3.318, 1.574, 5.538], [5.481, 2.404, 7.322], [10.098, 2.041, 11.582], [5.642, 7.922, 15.81], [8.514, 4.124, 5.924], [2.443, 10.182, 10.506], [6.064, 8.851, 5.172], [0.417, 3.396, 11.272], [5.574, 6.837, 11.744], [1.253, 4.799, 7.634], [2.872, 9.828, 12.062], [6.47, 2.391, 21.961], [9.001, 9.154, 19.713], [7.935, 2.388, 23.354], [5.167, 7.618, 20.018], [7.503, 2.154, 18.466], [1.217, 5.891, 21.964], [1.218, 9.395, 21.961], [1.22, 2.394, 21.971], [9.193, 9.404, 21.763], [3.981, 7.645, 23.72], [7.191, 9.784, 18.9], [10.125, 9.591, 18.197], [4.592, 7.982, 17.113], [6.788, 4.136, 23.783], [3.944, 9.405, 21.764], [9.588, 5.86, 19.43], [10.106, 0.62, 20.15], [3.98, 4.143, 23.731], [5.357, 7.639, 22.254], [7.94, 5.888, 23.353], [9.414, 7.205, 15.076], [1.543, 7.644, 23.773], [9.196, 2.392, 21.772], [5.351, 0.641, 22.253], [3.925, 2.434, 19.677], [4.695, 2.711, 17.698], [2.861, 9.55, 18.563], [10.602, 0.644, 22.256], [5.043, 0.706, 20.06], [7.075, 0.609, 17.246], [4.961, 9.452, 19.096], [6.793, 7.639, 23.779], [4.054, 5.891, 19.626], [3.399, 4.122, 17.009], [7.94, 9.392, 23.35], [1.197, 0.404, 18.543], [2.234, 1.551, 19.654], [2.912, 4.154, 18.965], [2.69, 5.891, 23.35], [6.467, 9.39, 21.964], [2.688, 2.392, 23.358], [9.227, 4.143, 23.727], [5.275, 4.101, 20.114], [1.536, 0.641, 23.782], [10.262, 1.912, 17.992], [10.493, 4.09, 20.1], [2.504, 6.859, 19.052], [5.47, 1.634, 13.573], [9.227, 0.64, 23.728], [10.315, 7.618, 20.217], [7.417, 4.753, 16.787], [6.489, 3.999, 18.273], [6.784, 0.641, 23.779], [2.763, 8.691, 15.294], [3.978, 0.644, 23.727], [1.539, 4.145, 23.785], [10.605, 7.644, 22.251], [9.28, 2.568, 19.608], [2.539, 7.913, 17.4], [10.604, 4.14, 22.259], [6.431, 1.767, 15.697], [9.194, 5.894, 21.767], [9.232, 7.645, 23.72], [3.947, 5.889, 21.767], [2.689, 9.396, 23.348], [3.945, 2.396, 21.772], [5.352, 4.137, 22.258], [8.689, 10.428, 16.251], [6.468, 5.887, 21.968], [9.083, 8.396, 16.719], [1.896, 0.779, 16.607], [2.099, 5.907, 16.554], [6.182, 2.38, 14.515], [2.708, 5.885, 13.286], [3.892, 0.18, 15.366], [1.342, 3.721, 16.734], [0.692, 8.157, 16.578], [6.128, 0.697, 11.691], [7.138, 8.105, 16.341], [1.015, 5.025, 16.967], [9.191, 3.047, 14.812], [1.574, 3.557, 12.408], [4.871, 5.343, 17.777], [0.575, 5.038, 14.359], [8.077, 4.463, 19.444], [5.002, 5.235, 13.231], [10.01, 9.872, 11.429], [5.179, 10.494, 17.335], [6.448, 3.691, 14.223], [10.387, 5.482, 17.554], [1.136, 7.332, 14.528], [3.146, 3.811, 14.689], [10.42, 1.625, 15.726], [8.463, 5.069, 14.96], [8.601, 7.437, 18.477]]}, "run_times": ["melt and quench of 2 cells with the learned potential PET-MAD, 64 runs (167 atoms): 2,367 to 5,486 s each on 4 vCPUs (AMD EPYC, Intel Xeon).", "r²SCAN relaxation, 128 runs (167 atoms): 151 to 1,305 s each on 16 vCPUs (AMD EPYC, Intel Xeon).", "HSE06 single point, 4 runs (167 atoms): 779 to 1,494 s each on 16 vCPUs (AMD EPYC, Intel Xeon)."]}